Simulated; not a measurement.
{"formula": "HgCd2Se2S", "space_group": "Cmc2_1", "property": "orbital make-up of the electronic states", "method": {"name": "r²SCAN+rVV10, with Löwdin's projections of the states", "program": "our DFT code", "known_error": "In our tests on 61 crystals, our DFT code and VASP agreed within 0.05 eV on a centre and 1 point on a share nine times in ten, but another choice of orbitals often changes a share by 10 to 60% of itself, and typically moves a centre by 0.1 eV, or by 0.3 for an early metal's d and 0.7 for a metal's p."}, "notes": ["Our DFT code projects the states on free atoms' orbitals, made orthogonal by Löwdin's method, and our own script averages over energy, so counts and shares are approximate.", "A shell's centre is the mean energy of the middle 80% of its filled states, over all its element's atoms, and its marks are the means around their 10% and 90% points. Its count includes its share of the bonds, so a formally empty shell has one too.", "In our tests against measurement (in arXiv:1505.05245 and arXiv:2007.11150), r²SCAN put the d states of Zn and Cd 1.6 to 3.2 eV too high.", "Energies are from the valence-band top, and states are counted down to −17 eV. A shell may have gaps between its marks, so its centre is a mean and needn't be a level. Weight in a distant band can pull a mark far out, and the centre too.", "The shares of the highest filled and the lowest empty state are means over any states that are degenerate with them. Those within 0.3 eV can differ, since a flatter band nearby can outweigh that state.", "These states are calculated without spin–orbit coupling, which would split Hg 5d and Se 4p.", "The remaining notes are on the crystal's structure and ground state.", "Without spin–orbit coupling, a narrow gap in r²SCAN+rVV10 of a compound of Sb, Te, Hg or Tl can be too wide as well as too narrow."], "caution": "Some of these results are doubtful; see the notes after them.", "structure": {"cell": {"a": 12.792, "b": 7.381, "c": 6.971}, "sites": [["Hg", "4a", 0, 0.1589, 0], ["Cd", "8b", 0.162, 0.328, 0.4823], ["Se", "8b", 0.166, 0.3331, 0.8616], ["S", "4a", 0, 0.1644, 0.3664]], "relaxed_in": "r²SCAN+rVV10", "starting_structure": "a calculated one from the Alexandria database"}, "values": {"filled_shells": {"Hg 5d": {"electrons_per_atom": 10.0, "centre_eV": -6.29, "lower_mark_eV": -6.7, "upper_mark_eV": -4.9}, "Cd 4d": {"electrons_per_atom": 10.0, "centre_eV": -7.93, "lower_mark_eV": -8.1, "upper_mark_eV": -7.5}, "Se 4p": {"electrons_per_atom": 5.1, "centre_eV": -2.06, "lower_mark_eV": -5.1, "upper_mark_eV": -0.7}, "S 3p": {"electrons_per_atom": 5.1, "centre_eV": -2.48, "lower_mark_eV": -5.9, "upper_mark_eV": -0.8}}, "shares_within_0.3_eV_of_the_valence_band_top_percent": {"Se 4p": 62, "S 3p": 27, "Hg 5d": 5, "Cd 4d": 4, "the rest": 2}, "shares_within_0.3_eV_of_the_conduction_band_bottom_percent": {"Se 4p": 10, "S 3p": 4, "the rest": 86}, "shares_of_the_highest_filled_state_percent": {"Se 4p": 61, "S 3p": 29, "Hg 5d": 5, "Cd 4d": 4, "the rest": 1}, "shares_of_the_lowest_empty_state_percent": {"Se 4p": 2, "S 3p": 1, "the rest": 97}}, "ground_state": {"method": "r²SCAN+rVV10", "program": "our DFT code", "energy_above_hull_meV_per_atom": 29, "magnetic_order": "none"}, "notes_on_the_results": {"notes": ["At the conduction-band bottom the band is so light that few k-points lie near it, so the shares within 0.3 eV of it may be off by 10 points.", "The rest of the states lies in shells that aren't named, such as most elements' outer s, or in no orbital, as between the atoms. At the conduction-band bottom it is so large that the named shells are a poor description. Most metals' empty p shells aren't projected on, so their neighbours' counts and shares take in part of that weight."]}, "run_times": {"this_property": ["Our DFT code, r²SCAN+rVV10 single point with density of states (12 atoms, 5×5×5 k-mesh, 648-point k-mesh for the density of states): 38 s on 16 vCPUs (AMD EPYC)."]}}